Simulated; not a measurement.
{"property": "migration barrier of a dopant or an impurity", "host": "CaF2", "host_structure": "fluorite-type", "guest": "Pd", "defect": "interstitial Pd", "charge": 0, "unpaired_electrons": 0, "choice_of_charge": "A rough first look in r²SCAN tried the charges +2, +1 and 0. This one was taken as the lowest of those over part of the gap. It needn't be the stable one at a given Fermi level.", "definition": "The highest point of the lowest path that was found on which the guest can travel without end in at least one direction, counted from the defect's lowest form (a form is a relaxed local minimum), at a fixed charge and spin. As for diffusion in equilibrium, the path needn't pass through that form, though a guest that starts there has to get out of it first. The guest may take a host atom's site while that atom stays beside it (within 3.3 Å for the lowest form, unless the path has a lower one, and about 4.7 Å on the way, or 0.3 Å more in the larger cell). It leaves out the energy to form the defect, and any trapping at others.", "method": "Plane-wave PAW DFT in our DFT code, on the host's r²SCAN lattice, with the supercell fixed and all atoms free. Forms were relaxed from many starts and joined by climbing-image elastic bands, in r²SCAN at 420 eV, in 81 sites with one mean-value k-point. The search then went on from its low forms and hops in 324 sites with the Γ point. In all it took 30 relaxations and 8 bands in r²SCAN. r²SCAN's barrier is from single points on the deciding structures, at 520 eV with one mean-value k-point. HSE06's adds to each of those the change from r²SCAN to HSE06 in the 81-site cell, where both relaxed the forms and the bands. HSE06 had no search of its own. The barrier has no spin polarisation. Single points at 420 eV, with the searches' k-points, then tested the lowest form and the highest saddle against r²SCAN's triplet and, if that lay under 2.5 eV above, against a start with opposite spins. Warnings about magnetism can come from those. There is no zero-point, thermal, spin–orbit or added dispersion term.", "known_errors": "Against measured barriers of interstitials, r²SCAN missed 13 in covalent semiconductors, mostly silicon, by 0.11 eV on average (at worst 0.75 too low); 5 of H, Li and He in TiO₂, SnO₂ and In₂O₃ by 0.42 eV on average (at worst 1.15 too low); and 10 loosely measured ones, most in nitrides, by 0.43 eV on average (at worst 1.15 too low). HSE06 did about as well. None was of a halogen or in HfO₂, ZrO₂ or Al₂O₃, and a measured barrier can include trapping or be along a harder direction. The search can miss a lower form or path. A second one, with other random starts and twice the effort, moved 3 of 97 barriers by over 0.1 eV. VASP, on the same structures, came within 0.02 eV of 18 r²SCAN barriers of closed-shell defects in hosts with a gap, on average, and 0.11 at worst.", "migration_barrier_eV": {"r2SCAN": 0.77, "HSE06": 0.79}, "r2SCAN_barrier_is_for_travel": "in all three dimensions", "directions": {"about": "These are r²SCAN's as relaxed, and those by extent count from form A. Directions and planes are in the conventional cell, and stand for their equivalents, which together may span more dimensions than one path does. All but the lowest had a lighter search, and so are upper bounds.", "r2SCAN_barriers_by_extent_of_travel_eV": {"in all three dimensions": 0.77}}, "path": {"about": "Structures and energies here are r²SCAN's as relaxed, before the final single points, and energies count from form A. A letter stands for all of a form's copies by symmetry, and a hop may be taken either way. Up to five of the lowest forms are listed, with those on the path. Other atoms than those named may lie well off their sites.", "forms": {"A": {"r2SCAN_energy_eV": 0.0, "is": "Pd between the sites. Nearest to the guest are 8 F at 2.47 to 2.48 Å and 6 Ca at 2.80 Å."}, "B": {"r2SCAN_energy_eV": 0.77, "is": "Pd between the sites. Nearest to the guest are 2 F at 2.04 Å and 2 Ca at 2.46 to 2.47 Å."}}, "hops": [{"hop": 1, "between": ["A", "A"], "largest_moves": "Pd by 3.8 Å", "r2SCAN_energies_along_it_eV": [0.0, 0.13, 0.35, 0.72, 0.77, 0.77, 0.76, 0.51, 0.2, 0.0], "is_the_highest": true}], "a_sequence_of_hops_that_repeats": [1], "at_the_highest_saddle": "Nearest to the guest are 2 F at 2.04 Å and 2 Ca at 2.46 Å."}, "r2SCAN_as_relaxed_by_sites_in_the_supercell_eV": {"81": 0.99, "324": 0.77, "81, for the larger cell's form and saddle": 0.99}, "structures": {"about": "The cells are the host's r²SCAN ones. The atoms are those within 4.5 Å of the guest, in Å from it, as r²SCAN relaxed them. The saddle needn't lie beside the lowest form.", "space_group": "Fm-3m (225)", "conventional_cell_ang": [[5.439, 0.0, 0.0], [0.0, 5.439, 0.0], [0.0, 0.0, 5.439]], "supercell_ang": [[0.0, 0.0, 16.316], [16.316, 0.0, 0.0], [0.0, 16.316, 0.0]], "lowest_form": ["Pd 0.00 0.00 0.00", "F -1.43 1.43 1.43", "F -1.43 1.43 -1.43", "F 1.43 1.43 -1.43", "F 1.43 1.43 1.43", "F 1.43 -1.43 -1.43", "F 1.43 -1.43 1.43", "F -1.43 -1.43 -1.43", "F -1.43 -1.43 1.43", "Ca 0.00 2.80 0.00", "Ca -2.80 0.00 0.00", "Ca 0.00 0.00 -2.80", "Ca 0.00 0.00 2.80", "Ca 2.80 0.00 0.00", "Ca 0.00 -2.80 0.00"], "highest_saddle": ["Pd 0.00 0.00 0.00", "F -1.91 0.50 0.49", "F 1.91 -0.48 -0.50", "Ca -0.08 1.75 1.73", "Ca 0.08 -1.73 -1.75", "F -1.42 -2.65 -0.14", "F 1.42 0.14 2.65", "F -1.42 -0.12 -2.67", "F 1.42 2.67 0.12", "F -1.31 0.14 2.91", "F 1.31 -2.91 -0.14", "F -1.32 2.93 0.11", "F 1.32 -0.11 -2.93", "Ca -2.78 -1.36 1.36", "Ca 2.79 -1.36 1.36", "Ca -2.78 1.38 -1.38", "Ca 2.78 1.38 -1.38", "F -1.37 -2.66 2.66", "F 1.37 -2.66 2.66", "F -1.37 2.68 -2.68", "F 1.37 2.68 -2.68", "F -4.23 -0.03 -0.06", "F 4.23 0.06 0.03", "Ca -0.01 -4.04 1.30", "Ca 0.01 -1.30 4.04", "Ca 0.01 4.07 -1.33", "Ca -0.01 1.33 -4.07", "F -1.40 -2.88 -2.91", "F 1.40 2.91 2.88", "F -1.48 2.94 2.92", "F 1.48 -2.92 -2.94"]}, "warnings_in_any_run_including_those_set_aside": {"cutoff_below_recommended": "The cutoff of 420 eV is below the recommended 500 eV."}, "run_times": ["a first look at one charge, with several r²SCAN relaxations side by side, in our DFT code (82 atoms): 204 s on 16 vCPUs (AMD EPYC).", "a stretch of the search, which is many r²SCAN relaxations and elastic bands, in our DFT code, 2 runs (82 to 325 atoms): 769 to 1,784 s each on 16 vCPUs (AMD EPYC).", "r²SCAN single point, in our DFT code, 2 runs (82 atoms): 18 to 35 s each on 16 vCPUs (AMD EPYC).", "r²SCAN single point, at the higher cutoff and on the finer mesh, in our DFT code, 2 runs (325 atoms): 166 to 245 s each on 16 vCPUs (AMD EPYC).", "relaxations in r²SCAN and then in HSE06, in our DFT code (82 atoms): 70 s on 16 vCPUs (AMD EPYC).", "elastic bands in r²SCAN and then in HSE06, with their ends' relaxations, in our DFT code (82 atoms): 380 s on 16 vCPUs (AMD EPYC).", "HSE06 single point, in our DFT code (82 atoms): 68 s on 16 vCPUs (AMD EPYC).", "r²SCAN single points that test a closed shell against spin-polarised states, in our DFT code, 3 runs (82 to 325 atoms): 67 to 429 s each on 16 vCPUs (AMD EPYC)."]}